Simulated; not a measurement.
{"formula": "BaLa2Ir", "space_group": "R3m", "property": "Bader charges", "method": {"name": "r²SCAN, with Bader's analysis of the density", "program": "our DFT code", "known_error": "In our tests on over 100 crystals, our DFT code's and VASP's mean charges of an element differed by 0.01 e in the median, and by about 0.3 e at most, in perchlorates, where our DFT code's match a calculation with all the electrons."}, "notes": ["A Bader charge is not an oxidation state: in a salt it's usually smaller, and in an alloy it also counts how the atoms share the space.", "Our own script averages the atoms' charges, and gives any maximum of the density on a bond between two like atoms of a non-metal or metalloid to those atoms.", "Electrons between the atoms, as in an electride, count as an atom's unless the density has a maximum there.", "The values leave out spin–orbit coupling."], "structure": {"cell": {"a": 4.304, "c": 30.529}, "sites": [["Ba", "3a", 0, 0, 0], ["La", "3a", 0, 0, 0.2173], ["La", "3a", 0, 0, 0.4549], ["Ir", "3a", 0, 0, 0.8362]], "relaxed_in": "r²SCAN", "starting_structure": "a calculated one from the Alexandria database"}, "values": {"mean_charges_e": {"Ba": 0.25, "La": 0.93, "Ir": -2.11}, "mean_basin_volumes_Å3": {"Ba": 53.6, "La": 36.3, "Ir": 37.0}}, "ground_state": {"method": "r²SCAN", "program": "our DFT code", "energy_above_hull_meV_per_atom": 18, "magnetic_order": "none"}, "run_times": {"this_property": ["Our DFT code, r²SCAN single point with Bader charges (4 atoms, 1,728 k-points): 40 s on 4 vCPUs (AMD EPYC)."]}}